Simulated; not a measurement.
{"formula": "La2VPt3Ge4", "space_group": "P-4m2", "property": "plasma frequency and Fermi velocity", "method": {"name": "r²SCAN", "program": "The DFT code and BoltzTraP2 26.3.1", "known_error": "In our tests on 28 metals, its plasma frequencies missed the measured ones by 13% in the median and were mostly too high, most of all in the magnets Fe and FeSn, at 1.7 and 2.6 times the measured."}, "notes": ["BoltzTraP2 interpolated the bands from 330 irreducible k-points. The sums over the Fermi surface are at 300 K, without spin–orbit coupling. The plasma frequency is Drude's, unscreened. All electrons are taken to have one mean free path λ, which isn't calculated. Correlations that make electrons heavier are left out.", "These are the figures of the magnetic order that is given, and can change much with that order.", "The remaining notes are on the crystal's structure and ground state.", "r²SCAN can give a metal moments that are too large, or that the real one lacks, and can choose the wrong order."], "structure": {"cell": {"a": 4.332, "c": 10.418}, "sites": [["La", "2g", 0, 0.5, 0.256], ["V", "1a", 0, 0, 0], ["Pt", "1b", 0.5, 0.5, 0], ["Pt", "2g", 0, 0.5, 0.622], ["Ge", "1c", 0.5, 0.5, 0.5], ["Ge", "1d", 0, 0, 0.5], ["Ge", "2g", 0, 0.5, 0.8658]], "relaxed_in": "r²SCAN", "starting_structure": "a calculated one from the Alexandria database"}, "values": {"plasma_frequency_eV": 2.04, "rms_fermi_velocity_1e5_m_per_s": 3.6, "resistivity_times_mean_free_path_1e-16_ohm_m2": 48.7, "lowest_plasma_frequency_eV": 0.93, "highest_plasma_frequency_eV": 2.4, "resistivity_times_mean_free_path_along_best_axis_1e-16_ohm_m2": 35.8, "resistivity_times_mean_free_path_along_worst_axis_1e-16_ohm_m2": 175}, "ground_state": {"method": "r²SCAN", "program": "dft", "energy_above_hull_meV_per_atom": 12, "magnetic_order": "antiferromagnetic"}, "notes_on_the_results": {"notes": ["The plasma frequency is 2.40 eV in the ab plane and 0.93 along c, with a root mean square of 2.04. On their own k-mesh, these sums have 0.24 states per eV and atom at the Fermi level.", "The resistivity times λ is 35.8 × 10⁻¹⁶ Ω m² in the ab plane and 175 along c, with a harmonic mean of 48.7."]}, "run_times": {"this_property": ["r²SCAN single point with band energies, 7 runs (20 atoms, 243 k-points, spin-polarised): from 68 s (bands at 30 k-points) to 4.8 min (bands at 320 k-points) on 16 vCPUs, summing to 23 min.", "BoltzTraP2, band interpolation and Boltzmann transport, 4 runs (20 atoms): from 4 s (16 bands, 30 irreducible k-points) to 5 s (18 bands, 330 irreducible k-points) on 4 vCPUs (AMD EPYC), summing to 17 s.", "Together these used 6.2 vCPU-hours."]}}